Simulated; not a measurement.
{"formula": "Sc5NiPt4", "space_group": "P4/mmm", "property": "orbital make-up of the electronic states", "method": {"name": "r²SCAN, with Löwdin's projections of the states", "program": "our DFT code", "known_error": "In our tests on 61 crystals, our DFT code and VASP agreed within 0.05 eV on a centre and 1 point on a share nine times in ten, but another choice of orbitals often changes a share by 10 to 60% of itself, and typically moves a centre by 0.1 eV, or by 0.3 for an early metal's d and 0.7 for a metal's p."}, "notes": ["Our DFT code projects the states on free atoms' orbitals, made orthogonal by Löwdin's method, and our own script averages over energy, so counts and shares are approximate.", "A shell's centre is the mean energy of the middle 80% of its filled states, over all its element's atoms, and its marks are the means around their 10% and 90% points. Its count includes its share of the bonds, so a formally empty shell has one too.", "Energies are from the Fermi level, and states are counted down to −12 eV, or −17 for Sc 3d. A shell may have gaps between its marks, so its centre is a mean and needn't be a level. Weight in a distant band can pull a mark far out, and the centre too.", "Densities of states are of both spins, and are converged to about 5%, except beside narrow peaks and in dips. Those at the Fermi level are averaged over about 0.1 eV, so beside a steep edge they take in its tail.", "The rest of the states lies in shells that aren't named, such as most elements' outer s, or in no orbital, as between the atoms. Most metals' empty p shells aren't projected on, so their neighbours' counts and shares take in part of that weight.", "The d shell of Sc is wide enough to take in part of the neighbours' states, so its weight in the filled states and at the Fermi level can be too high.", "These states are calculated without spin–orbit coupling, which would split Pt 5d."], "values": {"filled_shells": {"Sc 3d": {"electrons_per_atom": 1.8, "centre_eV": -2.9, "lower_mark_eV": -5.2, "upper_mark_eV": -0.4}, "Ni 3d": {"electrons_per_atom": 8.9, "centre_eV": -2.01, "lower_mark_eV": -2.8, "upper_mark_eV": -1.1}, "Pt 5d": {"electrons_per_atom": 9.0, "centre_eV": -3.87, "lower_mark_eV": -5.0, "upper_mark_eV": -2.3}}, "states_at_the_fermi_level_per_eV_per_atom": 0.57, "mean_states_per_eV_per_atom_in_ranges_from_the_fermi_level": {"−1.5 to 0 eV": 0.47, "−0.3 to 0 eV": 0.53, "0 to 0.3 eV": 0.63, "0 to 1.5 eV": 1.01}, "shares_at_the_fermi_level_percent": {"Sc 3d": 45, "Pt 5d": 17, "Ni 3d": 9, "the rest": 29}, "states_at_the_fermi_level_per_eV_per_atom_of_its_element": {"Sc 3d": 0.51, "Ni 3d": 0.53, "Pt 5d": 0.23}}, "structure": {"cell": {"a": 3.265, "c": 16.247}, "sites": [["Sc", "1a", 0, 0, 0], ["Sc", "2g", 0, 0, 0.2035], ["Sc", "2g", 0, 0, 0.4055], ["Ni", "1d", 0.5, 0.5, 0.5], ["Pt", "2h", 0.5, 0.5, 0.102], ["Pt", "2h", 0.5, 0.5, 0.3049]], "relaxed_in": "r²SCAN", "starting_structure": "a calculated one from the Alexandria database"}, "ground_state": {"method": "r²SCAN", "program": "our DFT code", "energy_above_hull_meV_per_atom": 18, "magnetic_order": "none"}, "notes_on_the_results": {"notes": ["Within 1.5 eV of the Fermi level the density of states, per eV and atom and averaged over about 0.1 eV, is highest (1.60) at +1.30 eV. Within 1.5 eV of the Fermi level it is lowest (0.35) at −1.05 eV."]}, "run_times": {"this_property": ["Our DFT code, r²SCAN single point with density of states (10 atoms, 363 k-points, 1,600-point k-mesh for the density of states): 23 s on 16 vCPUs (AMD EPYC)."]}}